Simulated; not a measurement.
{"formula": "CuHg2BS4", "space_group": "I-4", "property": "spin–orbit splittings at the band edges", "method": {"name": "r²SCAN with spin–orbit coupling", "program": "dft", "known_error": "In our tests on 11 semiconductors with no atom heavier than tellurium, r²SCAN's split-off energies were typically 5% under the measured ones (in Carrier and Wei, arXiv:cond-mat/0403409), while its gaps are usually too narrow, and its spin splittings have had only one test against measurement (Sakano et al., arXiv:1205.3005)."}, "notes": ["The bands, and so the gap, were made self-consistent with spin–orbit coupling, with no atom moved.", "The remaining notes are on the crystal's structure and ground state.", "The ground state's two gaps alone don't show whether spin–orbit coupling has inverted the bands.", "r²SCAN puts Cu's and Ag's filled d levels too high, so such a compound's gap is typically 0.6 to 1.1 eV too narrow, and can close."], "caution": "Some of these results are doubtful; see the notes after them.", "structure": {"cell": {"a": 5.494, "c": 10.191}, "sites": [["Cu", "2a", 0, 0, 0], ["Hg", "2b", 0, 0, 0.5], ["Hg", "2c", 0, 0.5, 0.25], ["B", "2d", 0, 0.5, 0.75], ["S", "8g", 0.1785, 0.2793, 0.8638]], "relaxed_in": "r²SCAN", "starting_structure": "a calculated one from the Alexandria database"}, "values": {"r²SCAN_gap_without_the_coupling_eV": 0.44, "r²SCAN_gap_with_the_coupling_eV": 0.43, "valence_top_at": "Γ", "conduction_bottom_at": "Γ", "valence_spin_splitting_meV": 1, "valence_spin_splitting_coefficient_α_eV_Å": 0.1, "conduction_spin_splitting_meV": 0, "conduction_spin_splitting_coefficient_α_eV_Å": "under 0.05"}, "ground_state": {"method": "r²SCAN", "program": "dft", "energy_above_hull_meV_per_atom": 34, "magnetic_order": "none"}, "notes_on_the_results": {"notes": ["r²SCAN's gap with the coupling, 0.43 eV, is well under HSE06's with spin–orbit coupling, 1.26, which can make the spin splittings many times too large.", "Without the coupling, the valence edge at Γ has three levels within 196 meV. With it, the second pair of levels there lies 29 meV lower than the first, and the third 208 meV lower. The closest fit to one threefold level has a split-off energy of 39 meV. That doesn't count as a value, since unrelated levels can fit so small an energy by chance.", "Without the coupling, the conduction edge isn't a threefold level that lies clear of the other bands, so it gets no split-off energy.", "Spins at the valence edge: the band's two branches lie within 1 meV of each other. Near Γ they part by 2αk, with a linear coefficient α of 0.10 eV Å across [0 0 1] and next to nothing along it. The two branches carry next to no spin. What they have is about 1% of a full spin, and its share on one axis, 50%, doesn't count.", "Spins at the conduction edge: the band's two branches lie within 1 meV of each other. Near Γ they have no splitting that is linear in k, or one with a coefficient under 0.05 eV Å."]}, "run_times": {"this_property": ["r²SCAN+SOC single point with band energies (8 atoms, 5×5×5 k-mesh, with a search for the band edges): 26 s on 16 vCPUs (AMD EPYC)."]}}